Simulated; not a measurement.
{"material": "amorphous SiO₂/largely crystalline HfO₂ with an oxide layer of 75% Mo and 25% Pa", "family": "dipole layers between amorphous silica and largely crystalline hafnia", "design": {"dopant": "Pa", "codopant": "Mo", "share": 75}, "added_cations_1e14_per_cm2": {"Mo": 5.44, "Pa": 1.81}, "method": "Learned potentials made this structure. NEP89 quenched the two films, and PET-MAD relaxed them, and then, with every mass set to 25 u, melted the middle of the stack at 5000 K, held it at 3200 K for 4.5 ps, cooled it to 1400 K in 9 ps and then to 100 K, and relaxed it. r²SCAN at 500 eV (PAW, Γ point, dipole correction) then relaxed it for up to 12 steps, towards 0.12 eV/Å. Atoms tagged 0 stayed where the potentials put them, and those tagged 2 moved as one body. The undoped stacks' and crystalline oxides' values were calculated beforehand in the DFT code, with the same PAW files. A threshold shift is the vacuum step of a blank, which is the same stack with a layer of HfO₂, less this stack's.", "check_against_measurements": "This method missed its check: for six elements, differences between mean shifts were 0.32 V off, where 0.25 was allowed and predicting no change gives 0.44. That supports a large change's direction, and not its size. The other quantities are unchecked. No measured shift was compared for Mo. No measured shift was compared for Pa.", "limits": "There is no silicon channel, gate metal or fixed charge, and the layer was put at the interface by hand. The potentials have no explicit long-range electrostatics. PET-MAD's energies favour large dipoles more than r²SCAN's do, so it probably exaggerates differences between layers. The slab's free faces can set its gap. The melt's height is fixed by an assumed volume for each oxide, which the added thickness mostly repeats.", "note": "This is one small glass. Its step scatters from glass to glass by 0.6 to 1.2 V, depending on the layer, so only the mean of many is a prediction. A state's shares are as the DFT code divides it among the atoms, and another division would give other shares.", "zero_of_the_shifts": "The blank only adds HfO₂ to HfO₂, which should shift nothing, yet its vacuum step lies 0.26 ± 0.05 V from that of the stack with no layer, for an unknown cause. So the zero of these shifts is unsure by about that much, and those from the blank were mostly more negative than the measured ones. This layer's mean shift is negative from the blank and positive from the stack with no layer, so the calculation doesn't show which way it moves a threshold.", "threshold_shift_of_all_cells_V": {"mean": -0.238, "standard_error": 0.08, "cells": 124, "mean_from_the_stack_with_no_layer": 0.026}, "r2SCAN": {"vacuum_step_hafnia_less_silica_eV": -0.932, "slab_gap_eV": 2.089, "highest_filled_state_shares": {"O": 0.95, "Si": 0.0, "Hf": 0.05, "Mo": 0.0, "Pa": 0.0}, "lowest_empty_state_shares": {"O": 0.35, "Si": 0.01, "Hf": 0.0, "Mo": 0.57, "Pa": 0.06}, "threshold_shift_V": -0.407, "largest_force_left_eV_per_angstrom": 0.071, "dopants": {"Mo": {"effective_coordination_number": 4.02, "oxygen_bond_angstrom": 1.796, "share_of_its_oxygens_on_Si": 0.23, "share_of_its_oxygens_on_Hf": 0.27}, "Pa": {"effective_coordination_number": 5.25, "oxygen_bond_angstrom": 2.18, "share_of_its_oxygens_on_Si": 0.17, "share_of_its_oxygens_on_Hf": 0.42}}, "Si_O_Si_bridges": 44, "oxygens_on_one_Si": 8, "O_O_bonds": 0}, "structure_from_the_learned_potentials": {"cell_angstrom": [10.5, 10.5, 31.0], "elements": "O Si O O O O Si O O O Si O O O Si O O Si O Si O Si O O O Si O Si Si O Si Si O O O O Si O O O O O Si O O O O O Si Si Si Si O O O O O O O O Si O O Si Si Si O O Si O Si O Hf O O O Hf Hf Hf O O O Hf Hf O O O Hf Hf O O Hf O O O O Hf O O Hf Hf Hf O O O O O O Hf O Hf O O O O O Hf O Hf Hf O Hf O Hf O O O O O O Hf O Hf O O O O O Hf Hf O O O O O O O O O O Mo O O O O Mo O O O Mo Mo Mo O O Pa O O O O O Mo O O Pa O", "tags": "1010111101100101101110101000101111011100001000010010101001000001011011002222222111221221121211111221122211222111212121212121212122112212121112111111111111111111111111111111111", "positions_angstrom": [[7.191, 3.558, 13.516], [9.276, 6.598, 8.96], [1.387, 9.982, 10.422], [2.996, 5.014, 5.243], [8.03, 8.129, 17.218], [7.622, 8.235, 11.645], [2.848, 6.939, 16.134], [1.374, 0.242, 12.887], [1.563, 6.036, 6.974], [8.426, 6.178, 10.267], [1.061, 9.457, 11.944], [9.256, 2.443, 7.528], [2.486, 1.594, 8.968], [9.995, 9.142, 12.133], [8.118, 1.306, 7.417], [9.343, 2.377, 10.306], [3.713, 6.209, 12.128], [5.619, 5.34, 8.514], [3.367, 0.907, 11.311], [2.726, 0.306, 9.935], [9.777, 3.969, 13.648], [3.418, 9.474, 7.497], [2.833, 2.191, 13.6], [8.483, 7.932, 8.442], [4.919, 3.885, 12.223], [4.455, 5.193, 5.946], [5.246, 6.572, 5.584], [1.819, 4.564, 6.311], [6.148, 2.882, 12.519], [4.248, 5.209, 7.604], [2.201, 1.506, 12.295], [0.224, 3.229, 10.384], [1.942, 8.164, 12.323], [10.45, 4.624, 11.152], [0.328, 7.123, 8.907], [6.452, 6.026, 12.148], [8.447, 9.528, 12.083], [2.977, 7.043, 14.523], [0.644, 3.569, 8.815], [4.739, 2.2, 7.66], [10.146, 8.079, 6.533], [4.772, 8.794, 6.922], [7.877, 6.651, 11.709], [6.522, 4.073, 7.995], [7.016, 1.912, 6.383], [3.622, 9.763, 9.1], [6.17, 6.789, 8.042], [6.819, 2.499, 11.101], [5.922, 2.996, 6.904], [5.887, 7.631, 6.669], [7.915, 1.623, 10.311], [8.675, 8.676, 7.016], [1.561, 6.064, 16.616], [8.685, 10.321, 7.065], [1.286, 2.453, 11.341], [0.257, 4.085, 6.208], [2.465, 3.141, 6.832], [9.073, 6.273, 12.738], [2.119, 8.528, 7.35], [7.323, 1.287, 8.831], [10.026, 3.853, 7.661], [3.101, 0.407, 6.764], [5.366, 3.873, 5.644], [5.031, 5.405, 11.653], [0.922, 7.451, 7.413], [10.272, 5.16, 12.677], [7.77, 9.956, 13.541], [9.201, 5.213, 8.061], [2.468, 6.79, 13.014], [5.175, 5.332, 10.045], [3.167, 1.871, 7.512], [7.318, 8.254, 6.179], [9.681, 2.487, 24.227], [8.326, 9.491, 25.688], [3.075, 5.987, 25.697], [8.325, 5.987, 25.689], [9.693, 5.986, 24.22], [7.024, 4.234, 25.326], [9.693, 9.488, 24.219], [6.606, 0.727, 20.115], [9.563, 6.049, 18.401], [4.115, 0.758, 20.23], [1.779, 7.737, 25.327], [7.03, 7.738, 25.319], [4.143, 4.391, 19.905], [8.267, 0.751, 23.737], [5.876, 2.489, 25.755], [0.068, 2.424, 20.311], [8.003, 7.816, 21.684], [3.017, 4.23, 23.746], [9.427, 6.106, 22.082], [1.771, 0.739, 25.334], [5.436, 9.964, 15.434], [4.145, 9.483, 22.075], [6.821, 9.451, 21.86], [9.424, 9.451, 22.037], [5.343, 9.557, 20.38], [0.623, 2.487, 25.757], [5.546, 4.235, 23.942], [5.473, 2.438, 20.457], [2.81, 4.312, 21.484], [4.441, 5.988, 24.225], [0.297, 4.235, 23.944], [5.885, 5.992, 25.747], [1.627, 2.66, 21.652], [9.401, 2.419, 22.086], [3.03, 7.739, 23.743], [5.545, 0.741, 23.943], [4.429, 2.489, 24.234], [1.375, 4.544, 19.673], [2.711, 0.809, 21.619], [4.205, 5.934, 22.053], [5.886, 9.486, 25.749], [6.913, 6.051, 21.8], [5.556, 7.739, 23.931], [0.256, 9.372, 15.36], [7.024, 0.74, 25.326], [0.018, 2.664, 18.228], [4.44, 9.489, 24.227], [0.232, 9.583, 20.286], [3.067, 2.49, 25.715], [2.748, 7.765, 21.593], [8.268, 4.228, 23.738], [7.996, 4.188, 21.658], [0.634, 5.991, 25.751], [1.645, 9.52, 21.812], [3.075, 9.49, 25.699], [4.147, 2.604, 22.04], [0.297, 0.742, 23.944], [3.016, 0.751, 23.748], [5.455, 5.994, 20.395], [5.093, 9.905, 18.199], [1.772, 4.234, 25.333], [8.318, 2.489, 25.706], [9.436, 4.225, 20.299], [0.308, 7.738, 23.934], [0.391, 9.632, 18.145], [8.281, 7.74, 23.733], [8.016, 0.71, 21.623], [0.125, 6.055, 20.427], [9.364, 0.731, 20.133], [0.633, 9.485, 25.75], [6.891, 2.435, 21.94], [1.657, 5.96, 21.832], [1.361, 0.774, 20.072], [6.592, 5.923, 18.267], [2.024, 0.861, 16.268], [5.631, 1.481, 13.232], [4.212, 7.723, 20.166], [1.27, 7.745, 20.096], [8.435, 3.636, 14.985], [6.748, 7.799, 19.889], [2.643, 8.479, 16.67], [2.964, 3.504, 17.288], [7.212, 0.755, 16.937], [5.563, 0.786, 17.212], [9.197, 7.828, 20.008], [8.13, 0.228, 11.085], [5.08, 9.22, 12.838], [2.891, 2.754, 15.391], [8.026, 7.052, 18.49], [5.96, 10.266, 13.802], [4.162, 6.243, 16.786], [6.691, 3.983, 16.054], [5.029, 4.329, 17.166], [3.904, 4.135, 15.02], [6.577, 4.171, 20.182], [4.497, 1.772, 15.975], [8.809, 2.064, 15.387], [1.224, 3.322, 15.451], [1.298, 9.777, 16.619], [1.209, 5.768, 13.099], [5.428, 2.345, 18.285], [0.693, 4.34, 17.461], [9.273, 4.678, 16.157]]}, "structure_after_r2SCAN": {"cell_angstrom": [10.5, 10.5, 31.0], "elements": "O Si O O O O Si O O O Si O O O Si O O Si O Si O Si O O O Si O Si Si O Si Si O O O O Si O O O O O Si O O O O O Si Si Si Si O O O O O O O O Si O O Si Si Si O O Si O Si O Hf O O O Hf Hf Hf O O O Hf Hf O O O Hf Hf O O Hf O O O O Hf O O Hf Hf Hf O O O O O O Hf O Hf O O O O O Hf O Hf Hf O Hf O Hf O O O O O O Hf O Hf O O O O O Hf Hf O O O O O O O O O O Mo O O O O Mo O O O Mo Mo Mo O O Pa O O O O O Mo O O Pa O", "tags": "1010111101100101101110101000101111011100001000010010101001000001011011002222222111221221121211111221122211222111212121212121212122112212121112111111111111111111111111111111111", "positions_angstrom": [[7.395, 3.638, 13.446], [9.276, 6.598, 8.96], [1.392, 10.068, 10.433], [2.996, 5.014, 5.243], [8.29, 8.41, 17.136], [7.712, 8.289, 11.655], [3.085, 7.221, 16.058], [1.457, 0.35, 12.902], [1.563, 6.036, 6.974], [8.436, 6.192, 10.271], [1.123, 9.564, 11.967], [9.256, 2.443, 7.528], [2.486, 1.594, 8.968], [10.072, 9.207, 12.182], [8.118, 1.306, 7.417], [9.378, 2.421, 10.324], [3.776, 6.278, 12.085], [5.619, 5.34, 8.514], [3.419, 0.954, 11.299], [2.756, 0.33, 9.942], [9.975, 4.045, 13.619], [3.418, 9.474, 7.497], [2.955, 2.326, 13.578], [8.483, 7.932, 8.442], [5.032, 3.956, 12.255], [4.455, 5.193, 5.946], [5.246, 6.572, 5.584], [1.819, 4.564, 6.311], [6.285, 2.973, 12.522], [4.248, 5.209, 7.604], [2.289, 1.606, 12.298], [0.26, 3.275, 10.393], [2.058, 8.296, 12.281], [10.526, 4.706, 11.114], [0.328, 7.123, 8.907], [6.497, 6.111, 12.149], [8.523, 9.586, 12.103], [3.117, 7.222, 14.445], [0.644, 3.569, 8.815], [4.739, 2.2, 7.66], [10.146, 8.079, 6.533], [4.772, 8.794, 6.922], [7.932, 6.702, 11.715], [6.522, 4.073, 7.995], [7.016, 1.912, 6.383], [3.622, 9.763, 9.1], [6.17, 6.789, 8.042], [6.867, 2.544, 11.078], [5.922, 2.996, 6.904], [5.887, 7.631, 6.669], [7.955, 1.651, 10.303], [8.675, 8.676, 7.016], [1.785, 6.414, 16.607], [8.685, 10.321, 7.065], [1.351, 2.538, 11.349], [0.257, 4.085, 6.208], [2.465, 3.141, 6.832], [9.137, 6.315, 12.729], [2.119, 8.528, 7.35], [7.323, 1.287, 8.831], [10.026, 3.853, 7.661], [3.101, 0.407, 6.764], [5.366, 3.873, 5.644], [5.096, 5.461, 11.655], [0.922, 7.451, 7.413], [10.381, 5.254, 12.638], [7.88, 10.031, 13.563], [9.201, 5.213, 8.061], [2.565, 6.918, 12.964], [5.211, 5.34, 10.049], [3.167, 1.871, 7.512], [7.318, 8.254, 6.179], [9.909, 2.908, 24.193], [8.554, 9.912, 25.654], [3.303, 6.408, 25.663], [8.553, 6.407, 25.655], [9.922, 6.406, 24.186], [7.252, 4.655, 25.292], [9.921, 9.909, 24.184], [6.852, 1.136, 20.079], [9.824, 6.37, 18.327], [4.366, 1.18, 20.212], [2.007, 8.157, 25.293], [7.258, 8.158, 25.284], [4.416, 4.774, 19.856], [8.495, 1.172, 23.703], [6.104, 2.91, 25.721], [0.312, 2.814, 20.292], [8.257, 8.201, 21.638], [3.245, 4.65, 23.712], [9.667, 6.515, 22.04], [1.999, 1.16, 25.3], [5.652, 10.22, 15.546], [4.374, 9.908, 22.04], [7.065, 9.832, 21.795], [9.662, 9.846, 21.986], [5.575, 9.968, 20.363], [0.851, 2.908, 25.723], [5.774, 4.655, 23.908], [5.726, 2.864, 20.44], [3.057, 4.719, 21.44], [4.669, 6.408, 24.191], [0.526, 4.655, 23.91], [6.114, 6.413, 25.713], [1.868, 3.076, 21.615], [9.635, 2.822, 22.045], [3.258, 8.16, 23.709], [5.773, 1.162, 23.908], [4.657, 2.909, 24.2], [1.638, 4.96, 19.608], [2.959, 1.221, 21.596], [4.439, 6.338, 22.004], [6.115, 9.906, 25.714], [7.142, 6.462, 21.789], [5.784, 8.159, 23.897], [0.505, 9.684, 15.378], [7.252, 1.161, 25.292], [0.302, 3.025, 18.21], [4.669, 9.91, 24.192], [0.49, 9.982, 20.279], [3.295, 2.911, 25.681], [2.994, 8.171, 21.568], [8.496, 4.649, 23.704], [8.252, 4.595, 21.632], [0.862, 6.411, 25.717], [1.885, 9.926, 21.797], [3.303, 9.911, 25.665], [4.384, 3.026, 22.008], [0.525, 1.162, 23.909], [3.244, 1.172, 23.714], [5.708, 6.389, 20.369], [5.278, 10.266, 18.216], [2.001, 4.655, 25.299], [8.546, 2.91, 25.672], [9.703, 4.627, 20.278], [0.536, 8.158, 23.9], [0.74, 9.998, 18.118], [8.509, 8.16, 23.699], [8.256, 1.109, 21.583], [0.374, 6.458, 20.396], [9.611, 1.126, 20.094], [0.861, 9.905, 25.716], [7.132, 2.841, 21.912], [1.891, 6.358, 21.795], [1.608, 1.169, 20.059], [6.83, 6.231, 18.157], [2.36, 1.178, 16.2], [5.763, 1.586, 13.252], [4.473, 8.134, 20.153], [1.526, 8.153, 20.078], [8.624, 3.77, 14.96], [7.015, 8.131, 19.808], [2.933, 8.779, 16.555], [3.234, 3.842, 17.234], [7.47, 0.999, 17.005], [5.824, 1.133, 17.255], [9.452, 8.162, 19.939], [8.198, 0.265, 11.083], [5.148, 9.31, 13.009], [3.107, 2.985, 15.34], [8.263, 7.351, 18.423], [6.089, 10.394, 13.874], [4.419, 6.526, 16.664], [6.936, 4.222, 15.961], [5.264, 4.61, 17.063], [4.162, 4.336, 14.939], [6.856, 4.588, 20.162], [4.82, 2.122, 15.984], [8.962, 2.19, 15.35], [1.48, 3.635, 15.432], [1.604, 10.09, 16.581], [1.291, 5.921, 13.056], [5.727, 2.736, 18.272], [0.955, 4.691, 17.442], [9.53, 4.774, 16.125]]}, "run_times": ["melt and quench of 2 cells with the learned potential PET-MAD, 64 runs (175 atoms): 2,319 to 5,600 s each on 4 vCPUs (AMD EPYC, Intel Xeon).", "r²SCAN relaxation, 127 runs (175 atoms): 278 to 2,631 s each on 16 vCPUs (AMD EPYC, Intel Xeon).", "HSE06 single point, 4 runs (175 atoms): 526 to 1,227 s each on 16 vCPUs (AMD EPYC, Intel Xeon)."]}